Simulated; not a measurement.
{"formula": "Hf2ZrNi4Ge4", "space_group": "Immm", "property": "relaxed structure and formation energy", "method": {"name": "r²SCAN", "program": "dft", "known_error": "On alloys and other crystals with few anions or none in our tests, it missed measured formation enthalpies by 0.05 eV per atom and volumes by 1.5% on average. Its competing phases and elements may have used any of our builds. Put on one zero, their energies agreed within 0.13 meV per atom in nine of ten, but about one magnetic run in fifty ended in another state."}, "notes": ["A learned potential took the relaxation's first steps, and DFT finished it. No distortion of lower symmetry was looked for, except any that an order of spins or orbitals brings, so the crystal may be unstable against one.", "The values with spin–orbit coupling rest on a further run, with no atom moved. All the others leave it out.", "The hull is built from a list of measured and predicted phases of these elements, in the same method. Most of those were relaxed by a learned potential and then loosely by DFT, which in a few left the potential's cell as it was.", "In our tests the cohesive energies of 22 transition metals missed by 0.4 eV per atom on average, and a compound carries its elements' errors in proportion.", "The states at the Fermi level are averaged over about 0.1 eV.", "A label such as Ge1 counts that element's sites, in the structure's order.", "Our list of phases has no other structure of this formula, so none was compared."], "values": {"formation_energy_eV_per_atom": -0.724, "energy_above_hull_meV_per_atom": 0, "cohesive_energy_eV_per_atom": 5.5, "band_gap_eV": 0.0, "states_at_fermi_level_per_eV_per_atom": 0.27, "unenhanced_sommerfeld_coefficient_mJ_per_K2_per_mol_of_atoms": 0.63, "density_g_per_cm3": 9.95, "volume_Å3_per_atom": 14.76, "magnetic_order": "none", "formation_energy_with_spin_orbit_eV_per_atom": -0.724, "band_gap_with_spin_orbit_eV": 0.0, "states_at_fermi_level_with_spin_orbit_per_eV_per_atom": 0.27, "dimensions_of_bonding": 3, "is_polar": false, "nearest_neighbours_Å": {"Ni–Ge": 2.37, "Zr–Ge": 2.74, "Hf–Ge": 2.81}, "neighbours": {"Hf": "6 Ge (2 at 2.81 and 4 at 2.86 Å), 6 Ni (2 at 2.81 and 4 at 2.83 Å), 1 Hf at 3.29 Å and 2 Zr at 3.64 Å [2 more Ge at 3.43 Å]", "Zr": "6 Ge (2 at 2.74 and 4 at 2.76 Å), 8 Ni at 3.27 Å and 4 Hf at 3.64 Å", "Ni": "4 Ge (1 at 2.37, 2 at 2.39 and 1 at 2.40 Å), 3 Ni (1 at 2.60 and 2 at 2.77 Å), 3 Hf (1 at 2.81 and 2 at 2.83 Å) and 2 Zr at 3.27 Å", "Ge1": "2 Ni at 2.37 Å, 1 Ge at 2.57 Å, 2 Zr at 2.76 Å and 4 Hf at 2.86 Å", "Ge2": "6 Ni (4 at 2.39 and 2 at 2.40 Å), 1 Zr at 2.74 Å and 2 Hf at 2.81 Å"}, "shortest_distances_of_other_pairs_Å": {"Zr–Zr": 3.89}, "lowest_mixture_of_other_formulas": [{"formula": "HfNiGe", "space_group": "F-43m", "share_of_atoms": 0.545, "formation_energy_eV_per_atom": -0.802, "structure_is_by_analogy": true}, {"formula": "Zr3Ni4Ge4", "space_group": "Immm", "share_of_atoms": 0.333, "formation_energy_eV_per_atom": -0.759, "structure_is_by_analogy": true}, {"formula": "NiGe", "space_group": "Pnma", "share_of_atoms": 0.121, "formation_energy_eV_per_atom": -0.263, "structure_is_from": "the Materials Project"}], "energy_above_that_mixture_meV_per_atom": -2}, "structure": {"cell": {"a": 3.894, "b": 6.496, "c": 12.841}, "sites": [["Hf", "4i", 0, 0, 0.3718], ["Zr", "2b", 0, 0.5, 0.5], ["Ni", "8l", 0, 0.2, 0.1775], ["Ge", "4g", 0, 0.3019, 0], ["Ge", "4j", 0.5, 0, 0.2137]], "relaxed_in": "r²SCAN", "before_relaxation": {"source": "a calculated one from the Open Quantum Materials Database", "space_group": "Immm", "cell": {"a": 3.918, "b": 6.531, "c": 12.95}, "sites": [["Hf", "4i", 0, 0, 0.3723], ["Zr", "2b", 0, 0.5, 0.5], ["Ni", "8l", 0, 0.1999, 0.1764], ["Ge", "4g", 0, 0.3008, 0], ["Ge", "4j", 0.5, 0, 0.2137]]}}, "notes_on_the_results": {"notes": ["The formation energy is relative to hcp Hf, ω-Zr (lower in r²SCAN than its usual form), ferromagnetic fcc Ni and diamond Ge.", "The relaxed crystal is itself among the listed phases, one from OQMD.", "No lower state came from starting with parallel spins.", "It has no gap, as the valence and conduction bands overlap, by at least 0.47 eV.", "With spin–orbit coupling it has no gap, as the valence and conduction bands overlap by at least 0.43 eV. Without it there is none, as they overlap by at least 0.47 eV. The two overlaps come from different k-points, so a change in them needn't all be the coupling's."]}, "run_times": {"relaxation_and_ground_state": ["The learned potential PET-OMat, first guess at the structure, which DFT may not use (11 atoms): 9 s on 4 vCPUs (AMD EPYC).", "r²SCAN single point, 5 runs (11 atoms): from 10 s (72 k-points, spin-polarised) to 40 s (512 k-points) on 4 vCPUs, summing to 1.9 min.", "r²SCAN relaxation (11 atoms, 240 k-points, 5 steps): 12 s on 16 vCPUs (AMD EPYC).", "r²SCAN single point with band energies, 3 runs (11 atoms, 288 k-points): from 13 s (bands at 10 k-points) to 25 s (bands at 210 k-points) on 4 vCPUs (AMD EPYC), summing to 53 s.", "r²SCAN single point with band energies (11 atoms, 288 k-points, bands at 769 k-points): 32 s on 16 vCPUs (Intel Xeon).", "r²SCAN single point with density of states (11 atoms, 135 k-points, 1,080-point k-mesh for the density of states): 7 s on 16 vCPUs (AMD EPYC).", "r²SCAN+SOC single point with density of states (11 atoms, 135 k-points, 1,080-point k-mesh for the density of states): 27 s on 16 vCPUs (AMD EPYC).", "r²SCAN+SOC single point with band energies (11 atoms, 135 k-points, bands at 13 k-points): 21 s on 16 vCPUs (AMD EPYC).", "Together these used 38 vCPU-minutes."]}}